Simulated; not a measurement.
{"formula": "YAgAuZn", "space_group": "F-43m", "property": "Bader charges", "method": {"name": "r²SCAN, with Bader's analysis of the density", "program": "our DFT code", "known_error": "In our tests on over 100 crystals, our DFT code's and VASP's mean charges of an element differed by 0.01 e in the median, and by about 0.3 e at most, in perchlorates, where our DFT code's match a calculation with all the electrons."}, "notes": ["A Bader charge is not an oxidation state: in a salt it's usually smaller, and in an alloy it also counts how the atoms share the space.", "Our own script averages the atoms' charges, and gives any maximum of the density on a bond between two like atoms of a non-metal or metalloid to those atoms.", "Electrons between the atoms, as in an electride, count as an atom's unless the density has a maximum there.", "The values leave out spin–orbit coupling."], "values": {"mean_charges_e": {"Y": 1.75, "Ag": -0.62, "Au": -1.26, "Zn": 0.12}, "mean_basin_volumes_Å3": {"Y": 14.4, "Ag": 21.5, "Au": 25.8, "Zn": 16.1}}, "structure": {"cell": {"a": 6.774}, "sites": [["Y", "4a", 0, 0, 0], ["Ag", "4c", 0.25, 0.25, 0.25], ["Au", "4d", 0.75, 0.75, 0.75], ["Zn", "4b", 0.5, 0.5, 0.5]], "relaxed_in": "r²SCAN", "starting_structure": "a calculated one from the Open Quantum Materials Database"}, "ground_state": {"method": "r²SCAN", "program": "our DFT code", "energy_above_hull_meV_per_atom": 108, "magnetic_order": "none"}, "run_times": {"this_property": ["Our DFT code, r²SCAN single point with Bader charges (4 atoms, 14×14×14 k-mesh): 10 s on 4 vCPUs (AMD EPYC)."]}}